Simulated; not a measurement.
{"formula": "K3Bi3SnS8", "space_group": "R-3m", "property": "refractive index and optical absorption", "method": {"name": "r²SCAN+rVV10 by independent particles, moved to HSE06's gap, without excitons, local fields, phonons or spin–orbit coupling", "program": "dft", "known_error": "In our tests on 54 crystals with direct gaps over 1.2 eV, it missed the refractive index measured below the gap by 3% on average, while Abbe numbers were about a quarter too high, and absorption near the edge was often only half the measured."}, "notes": ["If p, d or f levels of Bi form a band edge, spin–orbit coupling mixes them, which can brighten a weak or forbidden transition, though not one that parity forbids, and can shrink the spread between polarisations.", "The onsets share the error of HSE06's gap. In our tests on 56 compounds of Tl, Pb or Bi, HSE06 without spin–orbit coupling missed the measured gap by 0.5 eV on average, and was usually too wide.", "Coordinates of k are in the reciprocal axes of the conventional cell."], "caution": "Some of these results are doubtful; see the notes after them.", "structure": {"cell": {"a": 8.027, "c": 22.472}, "sites": [["K", "9d", 0.5, 0, 0.5], ["Bi", "9e", 0.5, 0, 0], ["Sn", "3a", 0, 0, 0], ["S", "6c", 0, 0, 0.262], ["S", "18h", 0.1532, 0.8468, 0.0663]], "relaxed_in": "r²SCAN+rVV10", "starting_structure": "a calculated one from the Alexandria database"}, "values": {"refractive_index_at_long_wavelengths": 2.6, "electronic_permittivity": 6.74, "refractive_index_at_589_nm": 2.83, "refractive_index_at_589_nm_by_polarisation": {"across c": 2.95, "along c": 2.57}, "birefringence_at_long_wavelengths": 0.269, "birefringence_at_589_nm": 0.38, "abbe_number": null, "onset_of_direct_absorption_at_1_per_μm_eV": 2.57, "onset_above_band_gap_eV": 0.65, "onset_of_direct_absorption_at_10_per_μm_eV": 3.27, "direct_absorption_at_589_nm_per_μm": 0, "efficiency_of_an_ideal_solar_cell_0.5_μm_thick_by_direct_absorption_percent": 7.1}, "ground_state": {"method": "r²SCAN+rVV10", "program": "dft", "energy_above_hull_meV_per_atom": 12, "magnetic_order": "none"}, "notes_on_the_results": {"notes": ["Every transition is moved up by 0.54 eV, which makes the least direct gap 2.54 eV, as in HSE06. The band gap in HSE06 is 1.92 eV, and without phonons nothing is absorbed between the two.", "The transition across r²SCAN+rVV10's least direct gap, at a point near k = (0.15, 0.15, 0), is weak: its Kane energy 2|p|²/m is 0.01 eV, as a mean over polarisations (0.02 across c and 0.00 along c). The first transition at that point whose mean Kane energy is 1 eV or more lies 1.36 eV higher.", "Some polarisation reaches 1 per μm at 2.56 eV, and at 3.00 eV all of them do, a spread of 0.44 eV. By axis, it is first reached at 2.56 eV across c and 3.00 eV along c. In between, the strongest absorption falls back to 0.70 per μm, at 2.86 eV.", "Up to 10 eV, the mean ε₂, smoothed by 0.1 eV, has peaks of 0.58 at 2.7 eV, 15 at 4.4 eV and 4.4 at 7.6 eV.", "The mean index rises by 0.2969 from 656 to 486 nm, for an Abbe number of 6.2, which doesn't count, since the crystal absorbs at or near those wavelengths.", "Sunlight (AM1.5G) offers 16.6 mA/cm² above the band gap of 1.92 eV, of which a film 500 nm thick on a mirror, with no reflection at its front, absorbs 4.9 by direct transitions. With only the radiative loss of a perfect absorber with that gap, a film's efficiency would be 7.1%. With so indirect a gap a real film also absorbs with a phonon's help, as silicon does, and could be far more efficient.", "Spin–orbit coupling, which is left out, narrows the least direct gap by 0.27 eV, and may move the onsets by as much.", "The remaining notes are on the crystal's structure and ground state.", "Spin–orbit coupling narrows the gap in r²SCAN+rVV10 little, if at all. In our tests on such compounds of Pb, Bi or Po, that gap was typically 20 to 30% narrower than HSE06's, which may itself be too wide."]}, "run_times": {"this_property": ["HSE06 single point with band energies (15 atoms, 50 k-points, bands at 4 k-points): 60 s on 16 vCPUs (Intel Xeon).", "r²SCAN+rVV10 single point with independent-particle optics (15 atoms, 50 k-points, 142 bands, k·p interpolation between the k-points): 78 s on 4 vCPUs (Intel Xeon).", "r²SCAN+rVV10 single point with independent-particle optics (15 atoms, 50 k-points, 1 k-point for the optics, 28 empty bands): 41 s on 4 vCPUs (Intel Xeon).", "Together these used 24 vCPU-minutes."]}}